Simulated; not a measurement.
{"formula": "Ca2FeSi2", "space_group": "C2/m", "property": "plasma frequency and Fermi velocity", "method": {"name": "r²SCAN", "program": "The DFT code and BoltzTraP2 26.3.1", "known_error": "In our tests on 28 metals, its plasma frequencies missed the measured ones by 13% in the median and were mostly too high, most of all in the magnets Fe and FeSn, at 1.7 and 2.6 times the measured."}, "notes": ["BoltzTraP2 interpolated the bands from 762 irreducible k-points. The sums over the Fermi surface are at 300 K, without spin–orbit coupling, averaged over magnetic domains. The plasma frequency is Drude's, unscreened. All electrons are taken to have one mean free path λ, which isn't calculated. Correlations that make electrons heavier are left out.", "These are the figures of the magnetic order that is given, and can change much with that order.", "The remaining notes are on the crystal's structure and ground state.", "r²SCAN puts the magnetic metals Cr, Fe and Co too low in energy beside many of their compounds, so one that has been made can seem unstable, most of all where that element is among its competing phases.", "A non-collinear magnetic order, of which none was calculated, may be lower.", "r²SCAN can give a metal moments that are too large, or that the real one lacks, and can choose the wrong order."], "caution": "Some of these results are doubtful; see the notes after them.", "structure": {"cell": {"a": 10.702, "b": 4.313, "c": 10.295, "beta": 119.62}, "sites": [["Ca", "4i", 0.0038, 0, 0.1737], ["Ca", "4i", 0.1874, 0, 0.6056], ["Fe", "4i", 0.2774, 0, 0.1292], ["Si", "4i", 0.3467, 0, 0.9357], ["Si", "4i", 0.5017, 0, 0.3801]], "relaxed_in": "r²SCAN", "starting_structure": "a calculated one from the Alexandria database"}, "values": {"plasma_frequency_eV": 0.9, "rms_fermi_velocity_1e5_m_per_s": 1.69, "resistivity_times_mean_free_path_1e-16_ohm_m2": 108, "lowest_plasma_frequency_eV": 0.76, "highest_plasma_frequency_eV": 1.01, "resistivity_times_mean_free_path_along_best_axis_1e-16_ohm_m2": 85.3, "resistivity_times_mean_free_path_along_worst_axis_1e-16_ohm_m2": 144}, "ground_state": {"method": "r²SCAN", "program": "dft", "energy_above_hull_meV_per_atom": 94, "magnetic_order": "antiferromagnetic"}, "notes_on_the_results": {"notes": ["The plasma frequency is 1.01 eV along b, 0.90 at 10° from the normal to the ab plane and 0.76 at 10° from a, with a root mean square of 0.90. On their own k-mesh, these sums have 0.22 states per eV and atom at the Fermi level.", "The resistivity times λ is 85.3 × 10⁻¹⁶ Ω m² along b, 109 at 9° from the normal to the ab plane and 144 at 9° from a, with a harmonic mean of 108.", "In this method it has few carriers, whose number rests on a slight overlap of the bands, so these figures are only rough.", "The remaining notes are on the crystal's structure and ground state.", "In its magnetic order, a distortion strains the crystal by up to 0.4% and shifts atoms by up to 0.02 Å, which is averaged out in the structure that is given."]}, "run_times": {"this_property": ["r²SCAN single point with band energies, 6 runs (20 atoms, 288 k-points, spin-polarised): from 57 s (bands at 102 k-points) to 3.6 min (bands at 381 k-points) on 16 vCPUs, summing to 11 min.", "BoltzTraP2, band interpolation and Boltzmann transport, 3 runs (20 atoms, 14 bands): from 2 s (102 irreducible k-points) to 4 s (762 irreducible k-points) on 4 vCPUs (AMD EPYC), summing to 9 s.", "Together these used 3.1 vCPU-hours."]}}